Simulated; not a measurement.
{"formula": "ZrPd3", "space_group": "P6_3/mmc", "property": "plasma frequency and Fermi velocity", "method": {"name": "r²SCAN", "program": "The DFT code and BoltzTraP2 26.3.1", "known_error": "In our tests on 28 metals, its plasma frequencies missed the measured ones by 13% in the median and were mostly too high, most of all in the magnets Fe and FeSn, at 1.7 and 2.6 times the measured."}, "notes": ["BoltzTraP2 interpolated the bands from 76 irreducible k-points. The sums over the Fermi surface are at 300 K, without spin–orbit coupling. The plasma frequency is Drude's, unscreened. All electrons are taken to have one mean free path λ, which isn't calculated. Correlations that make electrons heavier are left out."], "structure": {"cell": {"a": 5.643, "c": 9.282}, "sites": [["Zr", "2a", 0, 0, 0], ["Zr", "2c", "1/3", "2/3", 0.25], ["Pd", "6g", 0.5, 0, 0], ["Pd", "6h", 0.8304, 0.6608, 0.25]], "relaxed_in": "r²SCAN", "starting_structure": "a measured one from the Crystallography Open Database"}, "values": {"plasma_frequency_eV": 2.94, "rms_fermi_velocity_1e5_m_per_s": 5.21, "resistivity_times_mean_free_path_1e-16_ohm_m2": 33.8, "lowest_plasma_frequency_eV": 2.78, "highest_plasma_frequency_eV": 3.24, "resistivity_times_mean_free_path_along_best_axis_1e-16_ohm_m2": 24.7, "resistivity_times_mean_free_path_along_worst_axis_1e-16_ohm_m2": 41.3}, "ground_state": {"method": "r²SCAN", "program": "dft", "energy_above_hull_meV_per_atom": 0, "magnetic_order": "none"}, "notes_on_the_results": {"notes": ["The plasma frequency is 2.78 eV in the ab plane and 3.24 along c, with a root mean square of 2.94.", "The resistivity times λ is 41.3 × 10⁻¹⁶ Ω m² in the ab plane and 24.7 along c, with a harmonic mean of 33.8."]}, "run_times": {"this_property": ["r²SCAN single point with band energies (16 atoms, 245 k-points, bands at 30 k-points): 22 s on 4 vCPUs (AMD EPYC).", "r²SCAN single point with band energies, 2 runs (16 atoms, 245 k-points): 11 s (bands at 76 k-points) and 27 s (bands at 320 k-points) on 16 vCPUs (AMD EPYC).", "BoltzTraP2, band interpolation and Boltzmann transport, 2 runs (16 atoms, 6 bands): 4 s (30 irreducible k-points) and 4 s (76 irreducible k-points) on 4 vCPUs (Intel Xeon).", "Together these used 12 vCPU-minutes."]}}